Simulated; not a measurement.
{"material": "amorphous Hf₅₅Al₁₇Ti₁₅Sr₁₃ oxide", "family": "amorphous high-κ oxides", "design": {"base": "Hf", "second": "Ti", "second_percent": 15, "third": "Al", "third_percent": 17, "fourth": "Sr", "fourth_percent": 13, "nitrogen": 0}, "nominal_atomic_percent": {"Al": 6.1, "Hf": 19.75, "O": 64.09, "Sr": 4.67, "Ti": 5.39}, "method": "One cell of this glass, which learned potentials quenched from the melt and DFT then relaxed. One cell's values scatter about the glass's. Springs kept the hot anions from pairing. So fast a quench leaves more disorder than a real glass has, and the composition may really crystallise or unmix. VASP then calculated the cells in r²SCAN+rVV10 at one k-point, without spin. A cell counts as relaxed if no force is over 0.15 eV/Å. A learned potential proposes how the ions follow a strain or a field, and directions in which it slides are pinned. That can leave one cell's modulus a fifth too high. The moduli are Voigt's averages, an upper bound. Neighbours are counted within 1.32 times the cation's usual distance to its three nearest anions, and their means are over the cations. The mean bond length averages each kind of bond's median. The formation energy is from the elements' crystals and molecules, whose runs had their own cutoff and k-meshes, with no correction. The electrons' responses are plain r²SCAN's. The spectrum is of independent electrons on a finer mesh, with the empty bands raised by HSE06's shift. Tauc's line is fitted where α is 30,000 to 200,000 per cm, and no gap is given where it ends well below the cells' lowest transitions. The index is at 633 nm, from ε∞ in a finite field, with that spectrum's dispersion.", "check_against_measurements": {"summary": "Against measurements on dense films and bulk glasses of oxides and oxynitrides, this method's mean error, and its root-mean-square error in a change, were: density 1% low and 5% (45 cases); Young's modulus 18% low and 21% (29 cases); index 1% high and 3% (34 cases); dielectric constant κ 3% low and 37% (76 cases); Tauc gap 13% low and 23% (31 cases, and 1 with no value). Over amorphous materials of all sorts, they were 1% high and 2% for 50 bond lengths, and 1% high and 13% for 53 coordination numbers. No formation energy or thermal conductivity was compared.", "properties": {"density": {"bar": "met", "least_change_taken_as_resolved": "12%"}, "Young's modulus": {"bar": "missed, with an error in a change of 21% (23% among films), against a bar of 11% and 64% for predicting no change", "least_change_taken_as_resolved": "26%"}, "refractive index": {"bar": "missed, with an error in a change of 4.1% among films, against a bar of 3.5% and 19% for predicting no change", "least_change_taken_as_resolved": "7%"}, "dielectric constant κ": {"bar": "missed, with an error in a change of 37% (45% among films), against a bar of 15% and 90% for predicting no change", "least_change_taken_as_resolved": "57%"}, "Tauc gap": {"bar": "missed, with an error in a change of 23%, against a bar of 9% and 39% for predicting no change", "least_change_taken_as_resolved": "26%"}, "mean bond length": {"bar": "missed, with an error in a change of 2.7% among films, against a bar of 2% and 22% for predicting no change", "least_change_taken_as_resolved": "4%"}, "mean coordination number": {"bar": "missed, with an error in a change of 13% (15% among films), against a bar of 10% and 69% for predicting no change", "least_change_taken_as_resolved": "17%"}}}, "atoms_in_the_cell": {"Al": 6, "Hf": 20, "O": 64, "Sr": 5, "Ti": 5}, "density_g_per_cm3": 7.309, "youngs_modulus_gpa": 110.752, "mean_coordination": 6.361, "mean_bond_length_angstrom": 2.153, "formation_energy_ev_per_atom": -3.573, "static_dielectric_constant": 19.006, "refractive_index": 2.033, "tauc_gap_ev": 4.416, "bulk_modulus_gpa": 101.789, "shear_modulus_gpa": 41.994, "electronic_dielectric_constant": 4.006, "hse06_gap_between_levels_at_gamma_ev": 4.532, "failures": [], "structure_from_the_learned_potential": {"cubic_cell_side_angstrom": 10.776, "positions_angstrom": {"Al": [[0.452, 10.461, 9.785], [0.882, 5.35, 4.765], [9.799, 8.116, 9.932], [9.293, 3.206, 1.139], [8.886, 9.979, 7.775], [9.825, 0.384, 2.123]], "Hf": [[8.549, 10.117, 4.642], [0.85, 8.902, 1.606], [6.033, 8.009, 9.042], [0.353, 8.796, 6.128], [2.827, 9.087, 8.419], [8.328, 7.071, 6.667], [3.582, 4.989, 2.302], [6.253, 7.542, 3.582], [5.653, 4.901, 7.358], [2.36, 0.834, 5.278], [0.504, 6.195, 7.951], [3.582, 4.377, 9.878], [0.861, 5.569, 0.461], [7.199, 2.042, 6.964], [8.079, 0.849, 10.174], [4.527, 10.538, 2.957], [4.921, 0.65, 9.969], [9.869, 2.619, 4.26], [7.498, 8.653, 1.021], [5.354, 10.193, 6.449]], "O": [[2.94, 9.036, 1.816], [7.389, 9.008, 7.416], [1.799, 7.652, 7.378], [1.105, 10.225, 8.063], [4.009, 8.334, 9.897], [5.938, 1.373, 3.122], [4.536, 0.941, 1.178], [10.31, 2.191, 2.129], [8.848, 2.635, 5.973], [1.678, 4.996, 9.239], [1.891, 9.65, 5.256], [3.982, 3.738, 7.857], [8.854, 0.958, 3.598], [3.374, 10.771, 7.187], [9.95, 8.083, 7.822], [4.933, 3.642, 3.046], [8.0, 7.774, 9.901], [5.52, 9.039, 1.91], [3.04, 10.64, 9.782], [0.677, 1.768, 4.803], [7.072, 0.286, 5.68], [8.456, 0.946, 8.152], [6.413, 1.931, 10.556], [9.801, 10.385, 6.296], [9.157, 2.49, 10.33], [1.294, 4.822, 6.454], [2.352, 5.162, 3.838], [3.481, 2.272, 9.715], [0.829, 1.473, 9.493], [8.346, 10.723, 1.149], [7.58, 3.313, 1.706], [10.463, 6.434, 9.776], [1.914, 2.253, 7.046], [7.665, 9.005, 3.248], [9.486, 9.983, 9.492], [2.176, 4.047, 1.003], [4.523, 6.706, 2.821], [4.667, 8.557, 7.477], [6.428, 9.958, 10.071], [10.271, 4.58, 4.088], [4.513, 0.658, 5.018], [6.808, 6.495, 7.851], [0.322, 10.775, 0.821], [4.95, 5.643, 9.136], [0.71, 7.064, 5.047], [9.26, 8.213, 5.248], [5.899, 7.36, 0.199], [9.596, 8.285, 0.984], [7.026, 3.643, 8.145], [2.749, 0.615, 3.261], [9.919, 4.811, 1.054], [4.145, 5.406, 6.019], [0.928, 6.905, 1.904], [3.237, 6.204, 0.579], [9.569, 5.547, 7.158], [5.983, 3.252, 5.769], [7.38, 6.81, 2.062], [3.316, 2.829, 4.989], [4.93, 4.016, 0.667], [5.095, 9.023, 4.59], [0.928, 8.73, 10.212], [5.715, 0.841, 7.954], [7.106, 6.581, 5.105], [10.479, 9.746, 3.102]], "Sr": [[10.263, 2.916, 7.962], [2.054, 1.654, 1.153], [3.183, 7.43, 4.988], [7.183, 5.284, 10.685], [9.513, 6.781, 3.126]], "Ti": [[4.169, 7.844, 0.91], [5.07, 2.451, 4.458], [5.908, 2.586, 1.578], [2.331, 1.26, 8.495], [2.978, 4.005, 6.362]]}}, "structure_relaxed_by_dft": {"cubic_cell_side_angstrom": 10.727, "positions_angstrom": {"Al": [[0.545, 10.427, 9.727], [0.882, 5.298, 4.739], [9.798, 8.082, 9.882], [9.246, 3.193, 1.131], [8.843, 9.95, 7.759], [9.804, 0.387, 2.119]], "Hf": [[8.514, 10.072, 4.619], [0.876, 8.878, 1.614], [6.053, 7.967, 9.005], [0.374, 8.791, 6.157], [2.789, 9.046, 8.431], [8.322, 7.013, 6.669], [3.563, 5.008, 2.231], [6.245, 7.457, 3.602], [5.663, 4.99, 7.209], [2.315, 0.862, 5.285], [0.536, 6.141, 7.873], [3.633, 4.434, 9.766], [0.86, 5.568, 0.424], [7.072, 2.024, 6.956], [8.02, 0.813, 10.128], [4.447, 10.451, 2.975], [4.805, 0.397, 9.989], [9.759, 2.617, 4.246], [7.506, 8.62, 1.034], [5.313, 10.106, 6.444]], "O": [[2.968, 9.005, 1.924], [7.362, 8.938, 7.423], [1.845, 7.598, 7.374], [1.046, 10.081, 7.944], [4.208, 8.817, 9.966], [5.873, 1.344, 3.067], [4.419, 0.828, 1.168], [10.278, 2.187, 2.111], [8.723, 2.607, 5.939], [1.694, 4.963, 9.167], [1.925, 9.609, 5.25], [4.067, 3.731, 7.799], [8.782, 0.956, 3.555], [3.372, 10.709, 7.279], [9.913, 8.01, 7.803], [4.798, 3.577, 2.943], [8.008, 7.735, 9.911], [5.547, 8.997, 1.915], [2.694, 10.65, 9.819], [0.602, 1.753, 4.826], [7.019, 0.245, 5.666], [8.394, 0.951, 8.114], [6.289, 1.786, 10.527], [9.737, 10.337, 6.271], [9.031, 2.525, 10.269], [1.299, 4.753, 6.407], [2.324, 5.15, 3.757], [3.51, 2.253, 9.669], [0.756, 1.51, 9.379], [8.349, 10.653, 1.156], [7.525, 3.276, 1.689], [10.417, 6.384, 9.702], [1.939, 2.246, 6.986], [7.653, 8.906, 3.261], [9.494, 9.941, 9.453], [2.219, 4.086, 0.927], [4.516, 6.709, 2.773], [4.641, 8.468, 7.476], [6.535, 9.889, 10.069], [10.2, 4.567, 4.063], [4.463, 0.644, 5.034], [6.925, 6.392, 7.975], [0.351, 0.001, 0.817], [4.785, 5.843, 8.901], [0.701, 6.999, 5.118], [9.202, 8.155, 5.24], [5.862, 7.27, 0.186], [9.613, 8.24, 0.998], [6.913, 3.647, 8.101], [2.71, 0.679, 3.274], [9.88, 4.799, 1.05], [4.096, 5.397, 5.929], [0.986, 6.874, 1.899], [3.26, 6.284, 0.478], [9.541, 5.474, 7.099], [5.938, 3.242, 5.675], [7.354, 6.738, 2.079], [3.271, 2.825, 4.936], [4.983, 4.078, 0.57], [5.079, 8.958, 4.571], [0.975, 8.65, 10.159], [5.691, 0.753, 7.975], [6.909, 6.472, 5.246], [10.452, 9.707, 3.118]], "Sr": [[10.156, 2.905, 7.885], [2.036, 1.698, 1.158], [3.146, 7.402, 4.927], [7.292, 5.26, 10.553], [9.518, 6.761, 3.102]], "Ti": [[4.224, 7.857, 0.938], [5.012, 2.422, 4.384], [5.862, 2.566, 1.499], [2.343, 1.354, 8.509], [2.992, 3.966, 6.338]]}}, "run_times": ["melt and quench on the learned potential PET-MAD-S 1.6 (with VASP's single points, to correct its pressure), 6 runs (98 to 100 atoms): 7,037 to 9,686 s each on 4 vCPUs (AMD EPYC).", "r²SCAN+rVV10 relaxation in VASP, 6 runs (98 to 100 atoms): 586 to 8,163 s each on 16 vCPUs (AMD EPYC).", "r²SCAN response to a field in VASP, 4 runs (98 to 100 atoms): 1,034 to 1,722 s each on 16 vCPUs (AMD EPYC, Intel Xeon).", "r²SCAN+rVV10 force constants in VASP, 4 runs (98 to 100 atoms): 625 to 1,190 s each on 16 vCPUs (AMD EPYC, Intel Xeon).", "r²SCAN+rVV10 elastic constants in VASP, 5 runs (98 to 100 atoms): 1,318 to 1,570 s each on 16 vCPUs (AMD EPYC).", "HSE06 levels in VASP, 4 runs (98 to 100 atoms): 182 to 330 s each on 16 vCPUs (AMD EPYC, Intel Xeon).", "r²SCAN optical spectrum in VASP, 4 runs (98 to 100 atoms): 807 to 947 s each on 16 vCPUs (AMD EPYC).", "r²SCAN+rVV10 elastic constants in VASP, with no result: 1,340 s on 16 vCPUs (AMD EPYC)."]}